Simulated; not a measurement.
{"formula": "InMo4S8", "space_group": "F-43m", "property": "electronic permittivity and Born charges", "method": {"name": "HSE06 perturbation theory, with the ions held, on the structure from r²SCAN, in its magnetic order and averaged over that order's domains", "program": "dft", "known_error": "In our tests of HSE06 on 15 magnetic insulators, beside four in which it gave no value or didn't finish, the electronic permittivity was typically 6% from the measured one, and no crystal's mean error was much over 10%, except in two compounds of Eu, whose values were 20 and 51% too high, but no tested crystal had a moment on a 4d or 5d metal."}, "notes": ["The indices and the reflectance, at normal incidence, hold well below the gap and above the vibrations, and the polarisability is by Clausius and Mossotti's relation.", "Tensors have x along a and y in the plane of a and b, and a Born tensor is that of the atom at its site's listed position, with a row for each direction of the field. An element's sites are numbered in the structure's order.", "The structure's stability wasn't tested in HSE06.", "The remaining notes are on the crystal's structure and ground state.", "r²SCAN can choose the wrong magnetic order, or give one to a crystal that really has none."], "caution": "Some of these results are doubtful; see the notes after them.", "values": {"electronic_permittivity": 9.46, "refractive_index": 3.08, "principal_refractive_indices": [3.076, 3.076, 3.076], "birefringence": 0.0, "reflectance_below_the_gap": 0.259, "electronic_polarisability_Å3_per_formula_unit": 43.2, "electronic_permittivity_tensor": [[9.46, 0, 0], [0, 9.46, 0], [0, 0, 9.46]], "born_charges_e": [{"site": "In", "mean": 2.71}, {"site": "Mo", "mean": 0.58, "tensor": [[0.58, 0.58, 0.58], [0.58, 0.58, 0.58], [0.58, 0.58, 0.58]]}, {"site": "S1", "mean": -1.38, "tensor": [[-1.38, 0.01, 0.01], [0.01, -1.38, 0.01], [0.01, 0.01, -1.38]]}, {"site": "S2", "mean": 0.13, "tensor": [[0.13, -0.14, -0.14], [-0.14, 0.13, -0.14], [-0.14, -0.14, 0.13]]}]}, "structure": {"cell": {"a": 9.938}, "sites": [["In", "4a", 0, 0, 0], ["Mo", "16e", 0.3988, 0.3988, 0.3988], ["S", "16e", 0.1407, 0.1407, 0.1407], ["S", "16e", 0.6313, 0.6313, 0.6313]], "relaxed_in": "r²SCAN", "starting_structure": "a guess, made by putting other elements into a known structure and scaling its cell"}, "ground_state": {"method": "r²SCAN", "program": "dft", "energy_above_hull_meV_per_atom": 17, "magnetic_order": "ferromagnetic", "kind_of_order_is_decided_in_this_method": false}, "notes_on_the_results": {"notes": ["Those differ slightly, which adds to the error of any difference between the runs, and can by itself fail a check.", "The field's first k-mesh was too coarse, so HSE06's response is from a finer one.", "Where the gap without exact exchange is narrow or closed, as it is here, HSE06's electronic permittivity can be far off.", "The remaining notes are on the crystal's structure and ground state.", "In a separate calculation of its elastic constants at 0 K, a strain lowered the structure's energy, so it came out mechanically unstable. These values are for it undistorted.", "The magnetic order is undecided, since the lowest states are too close to rank with confidence.", "A distortion to a lower symmetry strains the crystal by up to 1.0% and shifts atoms by up to 0.04 Å, which is averaged out in the structure that is given.", "In r²SCAN, a gap as narrow as this crystal's is often half the real one, or less."]}, "run_times": {"this_property": ["HSE06 single point (13 atoms, 45 k-points, spin-polarised): 40 s on 16 vCPUs (AMD EPYC).", "HSE06 DFPT permittivity and Born charges with their ground state (13 atoms, 45 k-points, spin-polarised): 39 min on 32 vCPUs (Intel Xeon).", "PBEsol+U single point, 5 runs (13 atoms, spin-polarised): from 7 s (3×3×3 k-mesh, light settings) to 21 s (192 k-points) on 4 vCPUs (AMD EPYC), summing to 73 s.", "PBEsol+U search for the lowest filling of the orbitals, 2 runs (13 atoms, 16 k-points, spin-polarised, light settings): 6 s to 1.9 min each on 4 vCPUs (AMD EPYC).", "PBEsol+U single point with band energies (13 atoms, 192 k-points, bands at 54 k-points, spin-polarised): 9 s on 16 vCPUs (AMD EPYC).", "PBEsol+U single point with band energies (13 atoms, 192 k-points, bands at 5 k-points, spin-polarised): 23 s on 4 vCPUs (AMD EPYC).", "HSE06 DFPT permittivity and Born charges with their ground state (13 atoms, 5×5×5 k-mesh, further k-points of its own for the field's response, spin-polarised): 7.5 min on 32 vCPUs (AMD EPYC).", "Together these used 25 vCPU-hours."]}}